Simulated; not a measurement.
{"formula": "Sr(BrO3)2·H2O", "space_group": "C2/c", "property": "band gap under pressure", "method": {"name": "r²SCAN, from cells of slightly less and more volume with the shape and atoms relaxed, at 0 K", "program": "dft", "known_error": "In our tests of r²SCAN on nine mostly stiff crystals without moments, the gap's dE/d ln V was on average 1.0 eV from the measured one and its dE/dP 7 meV per GPa, though a soft crystal's error per GPa can be many times that."}, "notes": ["The remaining notes are on the crystal's structure and ground state.", "The gap in r²SCAN is typically 20 to 30% too narrow, by our tests."], "caution": "Some of these results are doubtful; see the notes after them.", "structure": {"cell": {"a": 12.748, "b": 7.612, "c": 8.877, "beta": 132.76}, "sites": [["Sr", "4e", 0, 0.1512, 0.25], ["H", "8f", 0.0331, 0.2511, 0.8645], ["Br", "8f", 0.1931, 0.4748, 0.6978], ["O", "4e", 0, 0.8224, 0.25], ["O", "8f", 0.0953, 0.3407, 0.1051], ["O", "8f", 0.1415, 0.0456, 0.6217], ["O", "8f", 0.1893, 0.4121, 0.5143]], "relaxed_in": "r²SCAN", "starting_structure": "a calculated one from the Materials Project"}, "values": {"gap_slope_with_pressure_meV_per_GPa": -54.6, "gap_slope_with_log_volume_eV": 1.98, "least_direct_gap_slope_with_log_volume_eV": 1.8, "hydrostatic_bulk_modulus_GPa": 36.3}, "ground_state": {"method": "r²SCAN", "program": "dft", "energy_above_hull_meV_per_atom": 89, "band_gap_eV": 4.74, "magnetic_order": "none"}, "notes_on_the_results": {"notes": ["With 2% less and more volume (steps of 0.02 in ln V), and the shape and atoms relaxed, the pressure changes by +0.77 and −0.68 GPa, which is a bulk modulus of 36.3 GPa. Each 1% of volume changes a by 0.48%, b by 0.40% and c by 0.28%, and the angles too.", "The r²SCAN gap changes by −40 meV when squeezed and by +39 meV when stretched, so dE/d ln V is 1.98 eV and dE/dP is −54.6 meV per GPa.", "The least direct gap changes by −37 meV when squeezed and by +35 meV when stretched, so its dE/d ln V is 1.80 eV and its dE/dP is −49.5 meV per GPa.", "Its elastic constants didn't settle whether the structure is mechanically stable, and these results are for it with its symmetry kept."]}, "run_times": {"this_property": ["r²SCAN relaxation in a fixed cell, 9 runs (24 atoms, 5×5×5 k-mesh): from 10 s (2 steps) to 39 s (8 steps) on 16 vCPUs (AMD EPYC), summing to 3.0 min.", "r²SCAN single point with band energies, 3 runs (24 atoms, 3×3×3 k-mesh, bands at 27 k-points): 7 to 10 s each on 16 vCPUs (AMD EPYC), summing to 24 s.", "Together these used 55 vCPU-minutes."]}}